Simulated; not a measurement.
{"defect": "Mg in place of Ga", "passivant": "H", "place": "4.0 Å into the Al₀.₂₅Ga₀.₇₅N from interface 1, the Ga face, (0001), of GaN under Al₀.₂₅Ga₀.₇₅N", "stack": "Al₀.₂₅Ga₀.₇₅N on GaN(0001)", "series": ["H beside an impurity on one Ga site of Al₀.₂₅Ga₀.₇₅N (at Ga223) in a stack of Al₀.₂₅Ga₀.₇₅N on GaN(0001), by the impurity"], "model": "The clean cell has 320 atoms and is 12.7 × 11.0 Å in the plane. It repeats 13 Å of GaN and 13 Å of Al₀.₂₅Ga₀.₇₅N, with no vacuum. The cell is a coherent (0001) superlattice of 13 Å of GaN and 13 Å of Al₀.₂₅Ga₀.₇₅N, with GaN's r²SCAN lattice constant in the plane (a = 3.184 Å). The Al₀.₂₅Ga₀.₇₅N is stretched by 0.7%. An alloy is ordered, so that each site's four neighbours have their sublattice's mean composition, and its band edges differ somewhat from a random one's. The stack has no carriers to screen its interfaces' polarisation charges, so each layer has a field, and there is no electron gas. It was built from the ideal lattices, and r²SCAN relaxed its atoms and its period.", "method": "Plane-wave PAW DFT in our DFT code, with waves that fade out about a cutoff of 510 eV and end at 561, the one k-point (¼, ¼, ¼) and 0.01 eV of Gaussian smearing. The meta-GGA r²SCAN and the screened hybrid HSE06 each relaxed all the atoms, at a fixed lattice. The learned potential PET-MAD, which knows no charge, relaxed 52 starts of the bare defect and 138 with the passivant, and proposed their forms. Rough neutral single points, and then the relaxed states' orbitals, suggested which charges could be stable with the Fermi level between about -0.2 and 3.5 eV on HSE06's scale below. No charge past ±4 was tried, nor past ±2 in a cell that differs from the clean one only by an O atom or an added H. r²SCAN relaxed the likeliest forms, and any that were built by rule, with the charge 0 or −1 when bare and +2, +1 or 0 with the passivant. In each charge that the bare defect or the passivated one held, it also relaxed any new form among the lowest two that another learned potential found from those forms and 32 or more distortions. For the bare and the passivated defect that search had two rounds, whose starts and forms are counted together, repeats included. The second had more and other distortions, and handed up to twice as many forms to r²SCAN. HSE06 relaxed the lowest of them, and further starts. Each charge's lowest state was then solved again with a free spin and a search for lower electronic states. A charge counts only if it stays at the defect, and its periodic images are removed by this study's own solution of Komsa and Pasquarello's model for layered dielectrics. The single points are only of the charges that HSE06 holds. So small a cell can't show a shallow level. A layer's band edges are calculated apart, in the same functional on a k-mesh, and lined up by the potential at its inner atoms. They are the bulk material's, and lack a thin layer's confinement, though a monolayer's are those of the lone sheet. A crystal's have r²SCAN's shift from spin–orbit coupling, which nothing else has, and a glass's lie in the tails of its bands. No energy has vibrations or temperature.", "known_errors": "Against 10 measured activation energies of H₂'s reaction with dangling bonds and of the H's loss, with zero-point terms, HSE06 was 0.35 eV off on average (16% of their size). That missed our marks, but beat predicting no change between like cases. The others' mean misses were: HISS 0.36 eV (17%), r²SCAN 0.39 eV (18%). At the Si and Ge of a channel, its barriers counted from H₂ in the gas were on average 0.33 eV too low (21%), and its energies to free an H atom 0.48 eV too high (18%). Some of the measured barriers count from H₂ dissolved in the oxide, which could move that first error by 0.1 eV (6%) either way. Those are all in Si, SiGe, SiC or SiO₂, and no other material's, passivant's or step's energy was checked. r²SCAN's anharmonic X–H stretches were on average 2.6% from 12 measured ones, some of them on free surfaces. That failed our check, as it did no better between like cases than predicting no change. Against 10 measured levels of dangling bonds at Si and SiC under SiO₂, HSE06 was 0.58 eV off on average (28% of the gap). That failed our check, as it did no better between like cases than predicting no change. On Si its +1/0 levels were on average 0.31 eV too low (28%), and its 0/−1 levels 0.13 eV too high (12%). On SiC those of a C adatom over a second-layer C, which may not be the measured centre, were 2.01 eV too high (62%). Against 46 measured levels of main-group defects in bulk crystals, placed in the middle of such stacks' channels, HSE06 gave a value for 43, and was 0.13 eV off on average (7% of the gap). That missed our marks, but beat predicting no change between like cases. Against 24 measured levels of transition metals placed likewise, HSE06 was 0.18 eV off on average (13% of the gap). That passed our check. Against 7 measured valence offsets of heterojunctions, HSE06 was 0.12 eV off on average (23% of their size). That missed our marks, but beat predicting no change between like cases. HSE06's isotropic hyperfine couplings were a median of 22% from 9 measured ones. That missed our marks, but beat predicting no change between like cases. A 4×4 k-mesh moved r²SCAN's formation energies of seven defects by up to 0.03 eV (about 1%) in a stack on Si that is 12 Å wide, and a Si vacancy's by 0.18 eV (about 5%) in one of 11 Å. The search for forms had one round unless the method says two, and it can miss a lower one, above all in a glass. After one round, a harder search put some charge over 0.1 eV lower in r²SCAN in 18 of 70 random defects, by 0.55 eV on average (19% of those formation energies) and up to 1.3. After two, a third round did so in 8 of 50 others, by 0.47 eV on average (23% of those formation energies) and up to 1.0. A state with fewer than two unpaired electrons had our DFT code's light search for lower electronic states, and its standard one lowered none of 180 such states. In 139 defects, VASP's r²SCAN levels on the same structures differed by 0.02 eV on average (0.8% of the first layer's HSE06 gap). In 73 cases drawn at random, a wider search from another seed found a passivated form over 0.1 eV lower in r²SCAN for 21, by up to 3.44 eV (74% of its binding energy). In 69 cases, VASP's r²SCAN binding energy on the same structures differed by 0.03 eV on average (0.5%).", "notes": ["The lone interstitial: In HSE06's charge +1 it brings the new bonds N166–Ga214, Ga214–H321 and N230–H321. In HSE06's charge −1 it brings the new bonds Al210–H321, Ga214–H321 and Ga218–H321.", "With the passivant: Other charges were tried only in r²SCAN, which gave none that HSE06 took up. This cell can't show a shallow level."], "conventions": "Edges, levels and orbitals count from each functional's own valence edge of GaN, where that layer comes nearest to the bare defect, though a lone interstitial inside that layer counts from the edge at its own place. A built-in field makes that edge vary with depth, which moves any energy that changes the charge. A binding energy is what it takes to remove the passivant, and a reaction energy is negative where passivation gives energy off. An energy at an edge or at mid-gap has the Fermi level there in GaN, and each defect in its lowest held charge. Atoms keep their numbers in the clean stack, added ones follow those, and z runs across the layers. Each near atom is at its periodic image nearest the defect, so a bond may cross the cell's edge. An IAO charge is an atom's charge in our DFT code's intrinsic atomic orbitals.", "band_edges_eV": {"HSE06": {"GaN": {"valence": 0.0, "conduction": 3.21}, "Al₀.₂₅Ga₀.₇₅N": {"valence": -0.18, "conduction": 3.54}}, "HISS": {"GaN": {"valence": 0.0, "conduction": 4.06}, "Al₀.₂₅Ga₀.₇₅N": {"valence": -0.2, "conduction": 4.4}}, "TASK": {"GaN": {"valence": 0.0, "conduction": 3.11}, "Al₀.₂₅Ga₀.₇₅N": {"valence": -0.18, "conduction": 3.49}}, "r²SCAN": {"GaN": {"valence": 0.0, "conduction": 2.36}, "Al₀.₂₅Ga₀.₇₅N": {"valence": -0.17, "conduction": 2.72}}, "G₀W₀ from HSE06, in the bulk crystal, on HSE06's scale, with no like correction to the defect's levels": {"known_error": "G₀W₀'s edges aren't shown to be better than the hybrids'. It has no vertex terms or vibrations, its gap of Si is 1.41 eV, or 26% over the 1.12 measured at room temperature, and a start from r²SCAN made seven crystals' gaps 6 to 15% narrower.", "GaN": {"valence": -0.8, "conduction": 3.11}, "Al₀.₂₅Ga₀.₇₅N": {"valence": -1.01, "conduction": 3.47}}}, "binding_energy_eV": {"against a free H atom": {"with both in charge 0": {"HSE06": 3.82, "HISS": 3.92}, "at the valence edge": {"HSE06": 3.82, "HISS": 3.92, "r²SCAN": 3.39}, "at mid-gap": {"HSE06": 2.34, "HISS": 2.36, "r²SCAN": 2.21}, "at the conduction edge": {"HSE06": 0.74, "HISS": 0.33, "r²SCAN": 1.03}}, "against interstitial H, as found at one place 5.0 Å into the Al₀.₂₅Ga₀.₇₅N": {"at the valence edge, where HSE06 gives that the charge +1": {"HSE06": 0.87, "r²SCAN": 0.98}, "at mid-gap, where HSE06 gives that the charge +1": {"HSE06": 1.0, "r²SCAN": 0.98}, "at the conduction edge, where HSE06 gives that the charge −1": {"HSE06": 0.22, "r²SCAN": 0.69}}}, "reaction_energy_at_mid-gap_eV": {"exchanging atoms with H₂ molecules": {"HSE06": -0.08, "HISS": -0.09, "r²SCAN": 0.13}}, "effect on the gap of GaN": {"bare, it has a deep level in the gap; with the passivant, it is neutral across the gap": ["HSE06", "HISS"], "bare, it has the charge −1 across the gap, as a fixed charge or an ionised acceptor; with the passivant, it is neutral across the gap": ["r²SCAN"]}, "lowest_held_charges_as_the_Fermi_level_rises_through_that_gap": {"bare": {"HSE06": ["0", "−1"], "HISS": ["0", "−1"], "TASK": ["−1"], "r²SCAN": ["−1"]}, "passivated": {"HSE06": ["0"], "HISS": ["0"], "r²SCAN": ["0"]}}, "charge_transition_levels_eV": {"bare": {"0/−1": {"HSE06": 0.13, "HISS": 0.46, "TASK": -0.25}}, "passivated": "No deep level was found."}, "agreement_of_the_functionals": {"spread_of_the_binding_energy_at_mid-gap": "0.15 eV, or 6% of HSE06's binding energy", "all_give_the_reaction_with_the_elements_one_sign": false, "all_give_one_effect_on_the_gap": false}, "bare_at_mid-gap_in_HSE06": [{"charge": "−1", "net_spin_moment_mu_B": 0, "atoms": [{"atom": "Mg321", "bonds_angstrom": {"N195": 2.043, "N204": 2.046, "N198": 2.046, "N239": 2.059}, "bond_angles_degrees": [107.8, 107.8, 108.9, 109.7, 109.7, 112.9], "iao_charge": 1.63}], "new_bonds_angstrom": {"N195–Mg321": 2.04, "N198–Mg321": 2.05, "N204–Mg321": 2.05, "N239–Mg321": 2.06}, "largest_move_of_a_host_atom_angstrom": {"within 5 Å": 0.1, "beyond": 0.02}, "included_correction_for_periodic_images_eV": 0.09}], "passivated_in_HSE06": [{"charge": "0", "net_spin_moment_mu_B": 0, "atoms": [{"atom": "Mg321", "bonds_angstrom": {"N204": 2.031, "N198": 2.032, "N239": 2.042, "N195": 2.189}, "bond_angles_degrees": [107.8, 107.9, 108.6, 109.4, 109.6, 113.4], "iao_charge": 1.64}, {"atom": "H322", "bonds_angstrom": {"N195": 1.026}, "iao_charge": 0.3}], "new_bonds_angstrom": {"N195–Mg321": 2.19, "N195–H322": 1.03, "N198–Mg321": 2.03, "N204–Mg321": 2.03, "N239–Mg321": 2.04}, "largest_move_of_a_host_atom_angstrom": {"within 5 Å": 0.26, "beyond": 0.02}, "included_correction_for_periodic_images_eV": 0.0, "near_atoms_angstrom": {"N195": [-0.47, 0.27, -0.22], "Mg321": [1.32, -0.76, 0.52], "H322": [-1.32, 0.76, -0.52], "Al179": [-0.23, 0.13, -2.15], "Ga219": [-0.21, 2.1, 0.62], "Ga215": [-1.92, -0.87, 0.62], "N239": [1.28, -0.74, 2.56], "N198": [1.28, -2.7, -0.08], "N204": [2.98, 0.24, -0.08], "N175": [1.33, -0.77, -2.63], "N171": [-0.25, 1.96, -2.65], "N167": [-1.82, -0.76, -2.65], "N199": [-1.87, 2.88, -0.05], "N203": [-3.44, 0.17, -0.05], "Ga182": [1.34, -2.64, -2.0], "Ga188": [2.95, 0.16, -2.0], "Ga183": [-1.84, 2.91, -2.02], "Ga187": [-3.45, 0.14, -2.02], "Al211": [-3.45, 1.98, 0.56]}}], "hydrogen's_vibrations_in_r²SCAN": {"charge": "0", "stretches_with_only_that_bond's_atoms_moving_per_cm": [{"bond": "N195–H322", "length_angstrom": 1.026, "with_H": {"harmonic": 3310, "anharmonic_fundamental": 3139}, "with_D": {"harmonic": 2419, "anharmonic_fundamental": 2327}}], "harmonic_modes_of_its_H_with_all_other_atoms_held_per_cm": [953, 997, 3205], "their_zero_point_energy_eV": {"H": 0.32, "D": 0.226}}, "higher_forms_with_the_passivant": {"charge 0": {"r²SCAN": [{"eV_higher": 0.05, "net_spin_moment_mu_B": 0, "new_bonds_angstrom": {"N195–Mg321": 2.03, "N198–Mg321": 2.18, "N198–H322": 1.03, "N204–Mg321": 2.03, "N239–Mg321": 2.04}}, {"eV_higher": 0.23, "net_spin_moment_mu_B": 0, "new_bonds_angstrom": {"N195–Mg321": 2.02, "N198–Mg321": 2.03, "N204–Mg321": 2.02, "N239–Mg321": 2.15, "N239–H322": 1.02}}, {"eV_higher": 0.27, "net_spin_moment_mu_B": 0, "new_bonds_angstrom": {"N195–Mg321": 1.97, "N198–Mg321": 2.03, "N204–H322": 1.02, "N239–Mg321": 1.98, "Mg321–H322": 1.84}}]}}, "charges_tried_and_not_held_with_the_passivant": {"r²SCAN": {"+2": "a hole lay in the stack's own filled states, wholly or in part", "+1": "a hole lay in the stack's own filled states, wholly or in part"}}, "run_times": ["r²SCAN relaxation in our DFT code, 21 runs (320 to 321 atoms): 90 to 463 s each on 16 vCPUs (AMD EPYC, Intel Xeon).", "search of the defect's forms with the learned potential PET-MAD, 6 runs (320 to 321 atoms): 157 to 746 s each on 16 vCPUs (AMD EPYC, Intel Xeon).", "r²SCAN single point with a search for lower states in our DFT code, 4 runs (320 to 321 atoms): 120 to 229 s each on 32 vCPUs (AMD EPYC, Intel Xeon).", "r²SCAN rough single points on the proposed forms in our DFT code, 15 runs (320 to 321 atoms): 144 to 349 s each on 16 vCPUs (AMD EPYC, AMD EPYC 9755, Intel Xeon 6975P-C).", "r²SCAN relaxation in our DFT code, 19 runs (320 to 321 atoms): 11 to 26 s each on one H100.", "relaxations with a learned potential, and not DFT, 11 runs (320 to 321 atoms): 7 to 17 s each on one shared H100.", "r²SCAN single point with a search for lower states in our DFT code, 3 runs (320 to 321 atoms): 15 s each on one H100.", "HSE06 relaxation in our DFT code (320 atoms): 226 s on 32 vCPUs (AMD EPYC).", "HSE06 single point with a search for lower states in our DFT code, 4 runs (320 to 321 atoms): 48 to 52 s each on one H200.", "HSE06 relaxation in our DFT code, 5 runs (320 to 321 atoms): 18 to 54 s each on one H100.", "HSE06 single point with a search for lower states in our DFT code, 3 runs (320 to 321 atoms): 58 to 71 s each on one H100.", "HISS single point with a search for lower states in our DFT code, 3 runs (320 to 321 atoms): 71 to 83 s each on one H100.", "HISS single point with a search for lower states in our DFT code (320 atoms): 78 s on one H200.", "TASK single point with a search for lower states in our DFT code, 2 runs (320 atoms): 15 to 23 s each on one H100.", "TASK single point with a search for lower states in our DFT code (320 atoms): 158 s on 32 vCPUs (AMD EPYC).", "r²SCAN displacements of hydrogen in our DFT code (321 atoms): 1,453 s on 16 vCPUs (AMD EPYC 9755).", "r²SCAN relaxation in our DFT code, 7 runs (321 atoms): 126 to 360 s each on 32 vCPUs (AMD EPYC, Intel Xeon).", "HSE06 relaxation in our DFT code, 6 runs (321 atoms): 16 to 29 s each on one H200."]}